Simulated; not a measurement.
{"formula": "Li2IrO3", "space_group": "C2/m", "property": "the phonon spectrum, its stability, and the vibrational entropy and zero-point energy", "method": {"name": "harmonic phonons, starting from the crystal as relaxed in r²SCAN", "program": "dft", "settings": {"functional": "PBEsol"}, "run_in": "PBEsol", "as_run": ["The crystal was first relaxed again in that method, from 9.00 to 8.87 Å³ per atom and space group P-1. There it has lost its moments, so these are the phonons of another electronic state.", "The LO–TO splitting is from Born charges and ε∞ found by perturbation theory with PBEsol.", "In PBEsol the crystal relaxed again into space group P-1. So a difference from a value for the ground state's structure may be partly the structure's."], "by_quantity": ["standard entropy: PBEsol, harmonic, at 298 K, on the crystal relaxed again in that; relaxed again into space group P-1", "heat capacity: PBEsol, harmonic, at constant volume, at 298 K, on the crystal relaxed again in that; relaxed again into space group P-1", "highest phonon at Γ without LO–TO splitting: PBEsol, harmonic, on the crystal relaxed again in that; relaxed again into space group P-1"], "in_general": "Force constants come from frozen waves, after relaxing the crystal again if the functional is another, and the LO–TO splitting from Born charges. Anharmonicity is left out, so a structure that heat keeps stable can have imaginary modes. Soft modes depend strongly on the cell, and therefore on the functional. Nine in ten simple crystals' entropies lie within 6% of measured ones (76 tests; CRC Handbook; Robie and Hemingway, 1995). The DFT code gives the forces and Born charges. Our own scripts find the force constants and frequencies at the calculated wavevectors. phonopy interpolates between them, and the scripts sum over its modes."}, "notes": ["Dispersion: every mode's frequency in cm⁻¹ along three lines from Γ, in the reciprocal axes of the conventional cell, up to the wave that doubles the primitive cell. A point with * is interpolated. At ζ = 0 the modes have the field of a long wave along that line. On a superlattice under 10 Å across, a low mode with * can be off by half or more, as one was in HfVGe."], "structure": {"cell": {"a": 5.051, "b": 8.872, "c": 5.097, "beta": 108.97}, "sites": [["Li", "2a", 0, 0, 0], ["Li", "2d", 0, 0.5, 0.5], ["Li", "4g", 0, 0.3426, 0], ["Ir", "4h", 0, 0.17, 0.5], ["O", "4i", 0.2334, 0, 0.7318], ["O", "8j", 0.25, 0.1702, 0.2613]], "relaxed_in": "r²SCAN", "starting_structure": "a calculated one from the Open Quantum Materials Database"}, "values": {"has_no_imaginary_phonon_by_PBEsol": "True (relaxed again into space group P-1)", "lowest_optical_phonon_at_Γ_(negative_if_imaginary)_by_PBEsol_in_cm⁻¹": "87 (relaxed again into space group P-1)", "highest_phonon_at_Γ_without_the_LO_shift_by_PBEsol_in_cm⁻¹": "665 (relaxed again into space group P-1)", "lowest_phonon_among_the_waves_that_double_the_cell_(negative_if_imaginary)_by_PBEsol_in_cm⁻¹": "49 (relaxed again into space group P-1)", "most_imaginary_phonon_(negative_or_0_if_there_is_none)_by_PBEsol_in_cm⁻¹": "0 (relaxed again into space group P-1)", "top_of_the_phonon_spectrum_by_PBEsol_in_cm⁻¹": "691 (relaxed again into space group P-1)", "mean_phonon_frequency_by_PBEsol_in_cm⁻¹": "371 (relaxed again into space group P-1)", "ratio_of_the_lowest_phonon_gap's_upper_edge_to_its_lower_(1_if_there_is_no_gap)_by_PBEsol": "1.05 (relaxed again into space group P-1)", "zero-point_energy_by_PBEsol_in_meV_per_atom": "69.0 (relaxed again into space group P-1)", "vibrational_entropy_at_298_K_by_PBEsol_in_J/(K·mol_of_atoms)": "17.2 (relaxed again into space group P-1)", "harmonic_heat_capacity_at_298_K_by_PBEsol_in_J/(K·mol_of_atoms)": "18.8 (relaxed again into space group P-1)"}, "notes_on_the_results": {"notes": ["Harmonic phonons with PBEsol, by frozen waves at 8 distinct wavevectors, interpolated by phonopy from a superlattice that is at least 9 Å across. The crystal was first relaxed again in that method, from 9.00 to 8.87 Å³ per atom and space group P-1. There it has lost its moments, so these are the phonons of another electronic state. The LO–TO splitting is from Born charges and ε∞ found by perturbation theory with PBEsol.", "Structure in PBEsol: {\"group\": \"P-1\", \"cell\": {\"a\": 4.953, \"b\": 4.963, \"c\": 5.052, \"alpha\": 81.36, \"beta\": 71.64, \"gamma\": 64.64}, \"sites\": [[\"Li\", \"1a\", 0, 0, 0], [\"Li\", \"1f\", 0.5, 0, 0.5], [\"Li\", \"2i\", 0.1564, 0.6803, 0.5006], [\"Ir\", \"2i\", 0.3456, 0.3453, 0.9981], [\"O\", \"2i\", 0.0718, 0.3487, 0.7802], [\"O\", \"2i\", 0.2716, 0.0037, 0.22], [\"O\", \"2i\", 0.4067, 0.6813, 0.7415]]} Neighbours: Li1 has 6 O (2 at 2.00, 2 at 2.01 and 2 at 2.12 Å) [LiO₆ octahedron, angles 87 to 93°]. Li2 has 6 O (2 at 1.97, 2 at 2.07 and 2 at 2.28 Å) [LiO₆ octahedron, uneven bonds, angles 85 to 95°]. Li3 has 6 O at 1.99 to 2.25 Å [LiO₆ octahedron, uneven bonds, angles 84 to 97°]. Ir has 6 O at 1.99 to 2.06 Å and 1 Ir at 2.60 Å [IrO₆ octahedron, angles 80 to 100°]. O1 and O2 have 2 Ir at 1.99 to 2.06 Å and 4 Li at 2.00 to 2.28 Å. O3 has 4 Li at 1.97 to 2.25 Å and 2 Ir at 2.02 Å. The shortest Li–Li distance is 2.78 Å and Li–Ir 2.89 Å.", "Stability: no mode is imaginary at the wavevectors that were calculated, and the interpolation finds none between them, though it can miss a weak instability to a uniform strain.", "At Γ the optical modes are at 87, 171, 196, 217, 239, 241, 252, 263, 273, 282, 327, 328, 335, 346, 362, 373, 385, 417, 429, 437, 470, 476, 490, 502, 512, 530, 530, 542, 543, 556, 578, 650 and 665 cm⁻¹. That is without the field of a longitudinal wave, with which the highest is 685 cm⁻¹. The whole spectrum's top is 691 cm⁻¹.", "On the zone's boundary, where a wave doubles the cell, the lowest mode at each point is 49 cm⁻¹ at q = (0, 0, 1/2), 77 cm⁻¹ at q = (1/2, 0, 0), 86 cm⁻¹ at q = (1/2, 1/2, 0), 89 cm⁻¹ at q = (0, 1/2, 0), 94 cm⁻¹ at q = (1/2, 1/2, 1/2), 98 cm⁻¹ at q = (0, 1/2, 1/2) and 107 cm⁻¹ at q = (1/2, 0, 1/2). The softest has 80% of its kinetic energy on Ir and 19% on O. Here q is in the reciprocal axes of the conventional cell.", "Branches, with each element's share of their kinetic energy: 34 from 0 to 612 cm⁻¹ (47% O, 35% Li, 17% Ir); 2 from 643 to 691 cm⁻¹ (94% O). The gap between them is 31 cm⁻¹ wide, and the frequency of its upper edge is 1.05 times that of its lower edge.", "The mean frequency is 371 cm⁻¹. By element it is 330 for Li, 199 for Ir and 455 for O. At 298 K the root-mean-square displacement along one axis, averaged over all directions, is 0.143 Å for Li, 0.065 Å for Ir and 0.085 Å for O. On a superlattice under 10 Å across they may be off by 5% or more, since it has few of the long waves on which they rest.", "The zero-point energy is 69.0 meV per atom, and the vibrational free energy, with it, is 46 meV per atom at 298 K, −33 at 600 K and −193 at 1000 K. At 298 K the entropy is 17.2 and the heat capacity at constant volume 18.8 J/(K·mol of atoms), which is 75% of 3R. These leave out anharmonicity and thermal expansion.", "Along (ζ, 0, 0), ζ = 0: 0 (×3), 145, 171, 196, 217, 239, 241, 252, 268, 273, 290, 328, 328, 335, 346, 362, 374, 391, 417, 430, 441, 470, 483, 501, 504, 512, 530, 530, 542, 555, 578, 597, 650, 665; ζ = 1/4*: 41, 61, 102, 154, 160, 187, 203, 225, 235, 248, 265, 274, 292, 317, 326, 333, 342, 366, 381, 387, 417, 437, 443, 472, 488, 499, 506, 514, 517, 539, 545, 562, 579, 597, 648, 660; ζ = 1/2: 77, 98, 136, 166, 169, 176, 177, 213, 216, 251, 263, 265, 308, 310, 312, 329, 338, 358, 382, 397, 418, 444, 447, 463, 485, 498, 510, 513, 532, 544, 550, 557, 583, 590, 648, 657.", "Along (0, ζ, 0), ζ = 0: 0 (×3), 142, 171, 196, 217, 241, 242, 252, 267, 273, 282, 328, 328, 335, 347, 362, 374, 386, 417, 429, 443, 470, 481, 490, 512, 516, 530, 530, 542, 552, 578, 604, 653, 665; ζ = 1/4*: 36, 61, 104, 153, 163, 181, 206, 218, 237, 243, 264, 271, 281, 322, 328, 333, 346, 349, 375, 398, 418, 434, 446, 468, 488, 502, 503, 504, 528, 532, 555, 560, 582, 604, 653, 660; ζ = 1/2: 89, 101, 113, 153, 174, 175, 177, 214, 222, 243, 254, 270, 291, 317, 321, 322, 339, 347, 374, 402, 423, 438, 450, 470, 479, 497, 507, 513, 526, 538, 554, 574, 578, 606, 651, 659.", "Along (0, 0, ζ), ζ = 0: 0 (×3), 112, 171, 198, 217, 239, 241, 252, 263, 273, 290, 327, 328, 335, 362, 368, 377, 408, 417, 436, 470, 475, 490, 501, 512, 520, 530, 531, 542, 555, 573, 578, 665, 684; ζ = 1/4*: 34, 44, 76, 113, 160, 205, 219, 235, 242, 252, 254, 273, 294, 321, 334, 337, 362, 370, 375, 393, 413, 436, 474, 475, 490, 503, 509, 519, 530, 534, 541, 555, 569, 581, 670, 685; ζ = 1/2: 49, 65, 106, 114, 150, 209, 229, 232, 237, 245, 255, 270, 301, 318, 335, 337, 365, 372, 374, 376, 409, 437, 474, 478, 490, 505, 506, 519, 532, 536, 543, 558, 565, 581, 674, 686.", "In PBEsol the crystal relaxed again into space group P-1. So a difference from a value for the ground state's structure may be partly the structure's."]}, "run_times": {"this_calculation": ["PBEsol single point, 2 runs: 18 s (12 atoms, 392 k-points) and 22 s (24 atoms, 48 k-points, spin-polarised) on 4 vCPUs (Intel Xeon).", "PBEsol single point, 179 runs: from 7 s (12 atoms, 640 k-points) to 57 s (24 atoms, 320 k-points) on 16 vCPUs, summing to 56 min.", "PBEsol relaxation (24 atoms, 210 k-points, 9 steps): 17 s on 16 vCPUs (AMD EPYC).", "PBEsol single point with band energies (12 atoms, 252 k-points, bands at 576 k-points): 7 s on 16 vCPUs (AMD EPYC).", "PBEsol single point with band energies, 2 runs (12 atoms, 252 k-points): 12 s (bands at 15 k-points) and 13 s (bands at 38 k-points) on 4 vCPUs (Intel Xeon).", "PBEsol DFPT permittivity and Born charges with their ground state (12 atoms, 392 k-points, further k-points of its own for the field's response): 26 s on 16 vCPUs (AMD EPYC).", "phonopy, phonon spectrum and thermal properties from given force constants (12 atoms): 8 s on 4 vCPUs (AMD EPYC).", "phonopy, phonon dispersion from given force constants (12 atoms): 2 s on 4 vCPUs (AMD EPYC).", "Together these used 15 vCPU-hours."]}}